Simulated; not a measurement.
{"formula": "Ag2AuAsS4", "space_group": "I-4", "property": "Pockels effect", "method": {"name": "r²SCAN perturbation theory for χ⁽²⁾, the Raman tensors, the Born charges and the vibrations at Γ, in a clamped cell at 0 K and at low optical frequency", "program": "The DFT code, with our own scripts for combining those by Veithen, Gonze and Ghosez's formula", "known_error": "The error of these figures isn't known, since our tests against measurement counted no such run."}, "notes": ["If spin–orbit coupling, which this response leaves out, makes the real gap narrower than r²SCAN's is without it, the electrons' response is probably larger, and if it closes or inverts the gap these values don't hold.", "The remaining notes are on the crystal's structure and ground state.", "The ground state's two gaps alone don't show whether spin–orbit coupling has inverted the bands.", "r²SCAN puts Cu's and Ag's filled d levels too high, so such a compound's gap is typically 0.6 to 1.1 eV too narrow, and can close."], "caution": "Some of these results are doubtful; see the notes after them.", "values": {"largest_r_pm_per_V": null, "largest_n3r_pm_per_V": null, "largest_n3r_over_the_permittivity_along_the_field_pm_per_V": null}, "structure": {"cell": {"a": 5.722, "c": 11.01}, "sites": [["Ag", "2a", 0, 0, 0], ["Ag", "2c", 0, 0.5, 0.25], ["Au", "2b", 0, 0, 0.5], ["As", "2d", 0, 0.5, 0.75], ["S", "8g", 0.2195, 0.2724, 0.6335]], "relaxed_in": "r²SCAN", "starting_structure": "a calculated one from the Alexandria database"}, "ground_state": {"method": "r²SCAN", "program": "dft", "energy_above_hull_meV_per_atom": 93, "magnetic_order": "none"}, "notes_on_the_results": {"notes": ["This run failed a check, so its figures are only in these notes, as calculated, and aren't given as values. In r²SCAN the gap is only 0.26 eV, under our limit of 0.3 eV, below which a response of third order may be far off. In r²SCAN the least direct gap is only 0.26 eV, under our limit of 0.7 eV, below which a response of third order depends strongly on the gap, and may not be converged. In r²SCAN the least direct gap is only 0.26 eV, under our limit of 0.3 eV, below which the response to a field may not be converged.", "No r is given. A vibration at Γ is imaginary, at 41i cm⁻¹, so in r²SCAN the crystal would distort, unless zero-point motion or heat holds it. The ions' response is given only at a minimum. That vibration's kinetic energy is 54% Au, 26% Ag and 13% S.", "The electrons' response keeps r²SCAN's own gap, which is about 0.3 eV on its k-mesh, though a mesh can miss the band edges. Their part of r doesn't rest on the vibrations, and in its own best directions reaches 8.45 pm/V. Their refractive index at low frequency is 3.359 for light polarised across c and 3.397 along it."]}, "run_times": {"this_property": ["r²SCAN DFPT Raman tensors and χ⁽²⁾ with their ground state (8 atoms, 4×4×4 k-mesh, 8×8×8 k-mesh for the density and further k-points of its own for the field's response): 33 min on 16 vCPUs (Intel Xeon).", "r²SCAN DFPT Γ-point phonons, permittivity and Born charges with their ground state (8 atoms, 200 k-points, further k-points of its own for the field's response): 2.1 min on 16 vCPUs (Intel Xeon).", "Together these used 9.4 vCPU-hours."]}}